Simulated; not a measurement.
{"formula": "Na4NiSeO6", "space_group": "C2", "property": "orbital make-up of the electronic states", "method": {"name": "r²SCAN+U (U = 2.4 eV on Ni), with Löwdin's projections of the states", "program": "our DFT code", "known_error": "In our tests on eleven compounds of Cr to Ni, VASP's U, which acts on other orbitals than our DFT code's, gave the d states 1 to 9 points more of the valence edge, in one made the lowest empty state another band's, and moved the d states' centre up by up to 0.4 eV and the anion's p down by up to 0.6 in the five where those were compared, while another choice of orbitals often changes a share by 10 to 60% of itself."}, "notes": ["Our DFT code projects the states on free atoms' orbitals, made orthogonal by Löwdin's method, and our own script averages over energy, so counts and shares are approximate.", "A shell's centre is the mean energy of the middle 80% of its filled states, over all its element's atoms, and its marks are the means around their 10% and 90% points. Its count includes its share of the bonds, so a formally empty shell has one too.", "What a shell has below the lowest energy that is counted, as in the 2s bands of N, O and F, is left out, so its count can be short.", "Energies are from the valence-band top, and states are counted down to −12 eV. A shell may have gaps between its marks, so its centre is a mean and needn't be a level. Weight in a distant band can pull a mark far out, and the centre too.", "The U lowers the filled states of the shell that it acts on and raises the empty ones, so these figures depend on its size.", "The shares of the highest filled and the lowest empty state are means over any states that are degenerate with them. Those within 0.3 eV can differ, since a flatter band nearby can outweigh that state.", "These states are calculated without spin–orbit coupling, which would split Se 4p.", "The remaining notes are on the crystal's structure and ground state.", "In our tests on oxides of divalent Mn or Ni, the gap in r²SCAN with a U was mostly too narrow, by up to 1.8 eV.", "r²SCAN+U can choose the wrong magnetic order, or give one to a crystal that really has none."], "caution": "Some of these results are doubtful; see the notes after them.", "values": {"filled_shells": {"Ni 3d": {"electrons_per_atom": 8.2, "centre_eV": -2.6, "lower_mark_eV": -4.7, "upper_mark_eV": -0.7}, "Se 4p": {"electrons_per_atom": 1.5, "centre_eV": -6.2, "lower_mark_eV": -6.4, "upper_mark_eV": -5.2}, "O 2p": {"electrons_per_atom": 5.1, "centre_eV": -2.47, "lower_mark_eV": -5.8, "upper_mark_eV": -0.6}}, "shares_within_0.3_eV_of_the_valence_band_top_percent": {"O 2p": 81, "Ni 3d": 17, "the rest": 2}, "shares_within_0.3_eV_of_the_conduction_band_bottom_percent": {"O 2p": 40, "Ni 3d": 2, "the rest": 58}, "shares_of_the_highest_filled_state_percent": {"O 2p": 80, "Ni 3d": 19, "the rest": 1}, "shares_of_the_lowest_empty_state_percent": {"O 2p": 34, "Ni 3d": 2, "the rest": 64}}, "structure": {"cell": {"a": 5.313, "b": 9.171, "c": 5.564, "beta": 109.24}, "sites": [["Na", "2a", 0, 0, 0], ["Na", "2a", 0, 0.3196, 0], ["Na", "2a", 0, 0.6655, 0], ["Na", "2b", 0, 0.1608, 0.5], ["Ni", "2b", 0, 0.8281, 0.5], ["Se", "2b", 0, 0.4937, 0.5], ["O", "4c", 0.1956, 0.6427, 0.7013], ["O", "4c", 0.2149, 0.4841, 0.3029], ["O", "4c", 0.2261, 0.3567, 0.7024]], "relaxed_in": "r²SCAN+U (U = 2.4 eV on Ni)", "starting_structure": "a calculated one from the Open Quantum Materials Database"}, "ground_state": {"method": "r²SCAN+U", "program": "our DFT code", "energy_above_hull_meV_per_atom": 30, "magnetic_order": "antiferromagnetic"}, "notes_on_the_results": {"notes": ["The rest of the states lies in shells that aren't named, such as most elements' outer s, or in no orbital, as between the atoms. At the conduction-band bottom it is so large that the named shells are a poor description. Most metals' empty p shells aren't projected on, so their neighbours' counts and shares take in part of that weight."]}, "run_times": {"this_property": ["Our DFT code, r²SCAN+U single point with density of states (24 atoms, 75 k-points, 847-point k-mesh for the density of states, spin-polarised): 7.7 min on 16 vCPUs (Intel Xeon)."]}}